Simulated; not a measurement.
{"formula": "WNi9Sb2", "space_group": "P4/mmm", "property": "relaxed structure and formation energy", "method": {"name": "r²SCAN", "program": "dft", "known_error": "On magnetic metals in our tests, it missed measured formation enthalpies by 0.08 eV per atom and volumes by 2% on average. Its competing phases and elements may have used any of our builds. Put on one zero, their energies agreed within 0.13 meV per atom in nine of ten, but about one magnetic run in fifty ended in another state."}, "notes": ["A learned potential took the relaxation's first steps, and DFT finished it. No distortion of lower symmetry was looked for, except any that an order of spins or orbitals brings, so the crystal may be unstable against one.", "The values with spin–orbit coupling rest on a further run, with no atom moved and the spins started along c. All the others leave it out.", "The hull is built from a list of measured and predicted phases of these elements, in the same method. Most of those were relaxed by a learned potential and then loosely by DFT, which in a few left the potential's cell as it was.", "In our tests the cohesive energies of 22 transition metals missed by 0.4 eV per atom on average, and a compound carries its elements' errors in proportion.", "The states at the Fermi level are averaged over about 0.1 eV.", "A label such as Ni1 counts that element's sites, in the structure's order.", "The formation energy is relative to bcc W, ferromagnetic fcc Ni and rhombohedral Sb.", "Our list of phases has no other structure of this formula, so none was compared."], "caution": "Some of these results are doubtful; see the notes after them.", "values": {"formation_energy_eV_per_atom": -0.043, "energy_above_hull_meV_per_atom": 68, "cohesive_energy_eV_per_atom": 4.62, "band_gap_eV": 0.0, "states_at_fermi_level_per_eV_per_atom": 0.84, "unenhanced_sommerfeld_coefficient_mJ_per_K2_per_mol_of_atoms": 1.98, "density_g_per_cm3": 10.73, "volume_Å3_per_atom": 12.33, "magnetic_order": "ferromagnetic", "kind_of_order_is_decided_in_this_method": false, "net_moment_μB_per_formula_unit": 1.76, "formation_energy_with_spin_orbit_eV_per_atom": -0.04, "band_gap_with_spin_orbit_eV": 0.0, "states_at_fermi_level_with_spin_orbit_per_eV_per_atom": 0.84, "dimensions_of_bonding": 3, "is_polar": false, "nearest_neighbours_Å": {"Ni–Ni": 2.51, "W–Ni": 2.51, "Ni–Sb": 2.58}, "neighbours": {"W": "12 Ni (8 at 2.51 and 4 at 2.58 Å) [cuboctahedron]", "Ni1": "8 Ni at 2.51 Å and 4 W at 2.58 Å [cuboctahedron]", "Ni2": "8 Ni (4 at 2.58 and 4 at 2.65 Å) and 4 Sb at 2.61 Å [cuboctahedron]", "Ni3": "4 Sb at 2.58 Å and 8 Ni (4 at 2.64 and 4 at 2.65 Å) [cuboctahedron]", "Ni4": "2 W at 2.51 Å, 8 Ni (2 at 2.51, 4 at 2.58 and 2 at 2.64 Å) and 2 Sb at 2.68 Å [cuboctahedron]", "Sb": "12 Ni (4 at 2.58, 4 at 2.61 and 4 at 2.68 Å) [cuboctahedron]"}, "shortest_distances_of_other_pairs_Å": {"W–W": 3.65, "Sb–Sb": 3.65, "W–Sb": 3.68}, "lowest_mixture_of_other_formulas": [{"formula": "WNi4", "space_group": "I4/m", "share_of_atoms": 0.417, "formation_energy_eV_per_atom": -0.061, "structure_is_from": "the Materials Project"}, {"formula": "NiSb", "space_group": "P6_3/mmc", "share_of_atoms": 0.333, "formation_energy_eV_per_atom": -0.255, "structure_is_from": "the Materials Project"}, {"formula": "Ni", "share_of_atoms": 0.25}], "energy_above_that_mixture_meV_per_atom": 68}, "structure": {"cell": {"a": 3.654, "c": 11.079}, "sites": [["W", "1a", 0, 0, 0], ["Ni", "1c", 0.5, 0.5, 0], ["Ni", "2e", 0, 0.5, 0.5], ["Ni", "2h", 0.5, 0.5, 0.3272], ["Ni", "4i", 0, 0.5, 0.1554], ["Sb", "2g", 0, 0, 0.3324]], "relaxed_in": "r²SCAN", "before_relaxation": {"source": "a calculated one from the Alexandria database", "space_group": "P4/mmm", "cell": {"a": 3.692, "c": 11.203}, "sites": [["W", "1a", 0, 0, 0], ["Ni", "1c", 0.5, 0.5, 0], ["Ni", "2e", 0, 0.5, 0.5], ["Ni", "2h", 0.5, 0.5, 0.3263], ["Ni", "4i", 0, 0.5, 0.1556], ["Sb", "2g", 0, 0, 0.3334]]}}, "notes_on_the_results": {"notes": ["The magnetic order is undecided, since the lowest states are too close to rank with confidence. DFT often gives a metal weak moments that the real one lacks, so this one's may not be real."]}, "run_times": {"relaxation_and_ground_state": ["The learned potential PET-OMat, first guess at the structure, which DFT may not use (12 atoms): 8 s on 4 vCPUs (AMD EPYC).", "r²SCAN single point, 7 runs (12 atoms): from 10 s (200 k-points, light settings) to 33 s (200 k-points, spin-polarised, light settings) on 4 vCPUs, summing to 2.6 min.", "r²SCAN single point, 7 runs (spin-polarised): from 11 s (12 atoms, 588 k-points) to 1.8 min (24 atoms, 392 k-points) on 16 vCPUs, summing to 5.2 min.", "r²SCAN relaxation (12 atoms, 256 k-points, spin-polarised, 6 steps): 17 s on 16 vCPUs (Intel Xeon).", "r²SCAN single point (12 atoms, 200 k-points, spin-polarised, light settings): 11 min on 4 vCPUs (AMD EPYC).", "r²SCAN single point, 4 runs (24 atoms, spin-polarised, light settings): from 88 s (100 k-points) to 2.9 min (128 k-points) on 16 vCPUs, summing to 8.9 min.", "r²SCAN single point with band energies (12 atoms, 784 k-points, bands at 149 k-points, spin-polarised): 22 s on 16 vCPUs (AMD EPYC).", "r²SCAN single point with density of states (12 atoms, 128 k-points, 1,024-point k-mesh for the density of states, spin-polarised): 15 s on 16 vCPUs (AMD EPYC).", "r²SCAN+SOC single point with density of states (12 atoms, 128 k-points, 1,024-point k-mesh for the density of states): 34 s on 16 vCPUs (AMD EPYC).", "Together these used 5.1 vCPU-hours."]}}